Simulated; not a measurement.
{"formula": "Ba3SrNb2O9", "space_group": "P-3m1", "property": "surface energy and band edges", "of": {"face": "(0 1 -1 1)", "terminations": ["BaO, with Ba at 0.15 Å beneath it as cut", "Ba, with O at 0.09 Å beneath it as cut"]}, "method": {"name": "r²SCAN on a slab, with HSE06 for the band edges that are marked so", "program": "dft", "known_error": "In our tests on ten faces, ionisation energies were on average 0.4 eV off in HSE06 and 0.8 in r²SCAN, and up to 1.1 and 1.7 too low (MgO), and seven faces' affinities 0.3 and 0.4 eV off on average, and up to 0.9 and 1.2; the surface energy is untested."}, "notes": ["The cut parts a slightly buckled plane of atoms, and a face that ends in the whole plane can have very different values.", "The cut breaks 18.2 Ba–O (2.85 to 2.98 Å), 3.6 Sr–O (2.39 Å) and 1.8 Nb–O (2.15 Å) bonds per nm², besides 10.9 Ba–O (3.49 Å) contacts, for the two new faces together.", "The slab's two sides differ, so its energy and stress are their means, and any pair of numbers is in the order of the terminations.", "The slab is bare and stoichiometric. A learned potential (PET-OMat) chose its cut and starting positions, from which r²SCAN relaxed it, with its middle held. A reconstruction may have been missed.", "The remaining notes are on the crystal's structure and ground state.", "A real form can lie above another if it is made at high pressure or temperature. DFT can also misrank two forms, as r²SCAN puts rutile above anatase, and hcp Co above bcc.", "In a wide-gap oxide of Ti, V, Nb, Ta, Mo or W, the gap in r²SCAN is typically 0 to 15% below the measured edge of absorption, by our tests."], "caution": "Some of these results are doubtful; see the notes after them.", "values": {"mean_surface_energy_J_per_m2": 0.84, "ionisation_energy_eV": [3.8, 4.07], "electron_affinity_eV": [0.34, 0.61], "ionisation_energy_hse06_eV": [4.48, 4.74], "electron_affinity_hse06_eV": [0.03, 0.3], "mean_tensile_surface_stress_averaged_over_directions_N_per_m": 0.2, "outer_atoms_move_out_from_slab_middle_A": [{"Ba": -0.33, "O": -0.23}, {"Ba": -0.28}]}, "structure": {"cell": {"a": 5.958, "c": 7.643}, "sites": [["Ba", "1a", 0, 0, 0], ["Ba", "2d", "1/3", "2/3", 0.2972], ["Sr", "1b", 0, 0, 0.5], ["Nb", "2d", "1/3", "2/3", 0.8322], ["O", "3e", 0.5, 0, 0], ["O", "6i", 0.1771, 0.8229, 0.7023]], "relaxed_in": "r²SCAN", "starting_structure": "a calculated one from the Materials Project", "slab": {"atoms": 75, "thickness_A": 21.4, "surface_cell": {"a": 5.96, "b": 9.69, "gamma": 107.9}}}, "ground_state": {"method": "r²SCAN", "program": "dft", "energy_above_hull_meV_per_atom": 8, "magnetic_order": "none"}, "notes_on_the_results": {"notes": ["Another cut of this face gives 0.84 J/m².", "Another cut of this face, which the learned potential puts about as low or lower, wasn't calculated to the end or failed a check.", "The remaining notes are on the crystal's structure and ground state.", "The crystal lies 8 meV per atom above another structure of this formula, a measured one (COD 2020161) in space group P6_3/m."]}, "run_times": {"this_property": ["The learned potential PET-OMat, first guess at the structure, which DFT may not use (15 atoms): 10 s on 4 vCPUs (Intel Xeon).", "The learned potential PET-OMat, screening and relaxations of candidate slabs, 3 runs (at most 128 atoms): from 2.9 min (1 face) to 18 min (12 faces) on 16 vCPUs (AMD EPYC), summing to 28 min.", "r²SCAN relaxation in a fixed cell, 9 runs (cell with vacuum): from 18 s (45 atoms, 9 k-points, 7 steps) to 99 s (150 atoms, 3 k-points, 9 steps) on 16 vCPUs (AMD EPYC), summing to 8.9 min.", "r²SCAN single point, 14 runs (cell with vacuum): from 20 s (45 atoms, 9 k-points) to 2.7 min (150 atoms, 6 k-points) on 16 vCPUs (AMD EPYC), summing to 13 min.", "r²SCAN single point, 5 runs: from 12 s (15 atoms, 64 k-points) to 49 s (30 atoms, 48 k-points) on 4 vCPUs (AMD EPYC), summing to 2.2 min.", "r²SCAN single point with band energies, 4 runs (cell with vacuum): from 84 s (90 atoms, 8 k-points, bands at 18 k-points) to 4.2 min (150 atoms, 8 k-points, bands at 13 k-points) on 16 vCPUs (AMD EPYC), summing to 9.6 min.", "r²SCAN single point with band energies (15 atoms, 36 k-points, bands at 1 k-point): 7 s on 4 vCPUs (AMD EPYC).", "HSE06 single point with band energies (15 atoms, 36 k-points, bands at 1 k-point): 15 s on 16 vCPUs (AMD EPYC).", "HSE06 single point, 3 runs (cell with vacuum): from 97 s (45 atoms, 9 k-points) to 3.3 min (90 atoms, 3 k-points) on 16 vCPUs (AMD EPYC), summing to 7.2 min.", "Together these used 18 vCPU-hours.", "These runs were for 5 cuts of its faces together."]}}